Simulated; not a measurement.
{"formula": "Ti(CO3)2", "space_group": "P2_1/c", "property": "spin–orbit splittings at the band edges", "method": {"name": "r²SCAN with spin–orbit coupling", "program": "dft", "known_error": "In our tests on 11 semiconductors with no atom heavier than tellurium, r²SCAN's split-off energies were typically 5% under the measured ones (in Carrier and Wei, arXiv:cond-mat/0403409), while its gaps are usually too narrow, and its spin splittings have had only one test against measurement (Sakano et al., arXiv:1205.3005)."}, "notes": ["The bands, and so the gap, were made self-consistent with spin–orbit coupling, with no atom moved.", "The crystal has an inversion, which with time reversal keeps every level twofold, so no band's spins are split.", "Coordinates of k are in the reciprocal axes of the conventional cell.", "The remaining notes are on the crystal's structure and ground state.", "The gap in r²SCAN is typically 20 to 30% too narrow, by our tests."], "structure": {"cell": {"a": 4.716, "b": 8.043, "c": 6.383, "beta": 120.23}, "sites": [["Ti", "2a", 0, 0, 0], ["C", "4e", 0.3687, 0.1926, 0.7989], ["O", "4e", 0.2077, 0.0734, 0.8235], ["O", "4e", 0.2385, 0.1622, 0.2451], ["O", "4e", 0.3503, 0.6704, 0.6759]], "relaxed_in": "r²SCAN", "starting_structure": "a calculated one from the Open Quantum Materials Database"}, "values": {"r²SCAN_gap_without_the_coupling_eV": 2.32, "r²SCAN_gap_with_the_coupling_eV": 2.32, "valence_top_at": "zone-boundary point k = (0.5, 0, 0)", "conduction_bottom_at": "Γ", "valence_spin_splitting_meV": 0, "valence_spin_splitting_coefficient_α_eV_Å": 0, "conduction_spin_splitting_meV": 0, "conduction_spin_splitting_coefficient_α_eV_Å": 0}, "ground_state": {"method": "r²SCAN", "program": "dft", "energy_above_hull_meV_per_atom": 47, "magnetic_order": "none"}, "notes_on_the_results": {"notes": ["Without the coupling, neither edge is a threefold level that lies clear of the other bands, so no split-off energy is given."]}, "run_times": {"this_property": ["r²SCAN+SOC single point with band energies (18 atoms, 40 k-points, with a search for the band edges over many further k-points): 10 s on 16 vCPUs (AMD EPYC)."]}}